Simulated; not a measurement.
{"formula": "KBCF6", "space_group": "P2_1/c", "property": "band gap", "method": {"name": "HSE06, without phonons or spin–orbit coupling, but for the values that name the coupling", "program": "dft"}, "notes": ["HSE06's band edges were sought on its k-mesh, at points where the ground state's bands lie at or near their edges, and where its own levels pointed to a narrower gap. So a place that symmetry doesn't fix is usually taken from those bands, and is only rough.", "Coordinates of k are in the reciprocal axes of the conventional cell."], "structure": {"cell": {"a": 4.776, "b": 16.272, "c": 6.283, "beta": 102.85}, "sites": [["K", "4e", 0.1891, 0.1547, 0.226], ["B", "4e", 0.2769, 0.6618, 0.8431], ["C", "4e", 0.3844, 0.5814, 0.7266], ["F", "4e", 0.0298, 0.6946, 0.7057], ["F", "4e", 0.1983, 0.5168, 0.7066], ["F", "4e", 0.2206, 0.6379, 0.0441], ["F", "4e", 0.3581, 0.0522, 0.6653], ["F", "4e", 0.4118, 0.5969, 0.517], ["F", "4e", 0.5029, 0.2209, 0.6169]], "relaxed_in": "r²SCAN", "starting_structure": "a measured one from the Crystallography Open Database"}, "values": {"band_gap_eV": 9.19, "gap_type": "indirect", "valence_top_at": "near k = (0.04, 0, −0.43)", "conduction_bottom_at": "Γ", "least_direct_gap_eV": 9.23, "least_direct_gap_at": "Γ", "band_gap_with_spin_orbit_eV": 9.19}, "ground_state": {"method": "r²SCAN", "program": "dft", "energy_above_hull_meV_per_atom": 219, "band_gap_eV": 8.05, "magnetic_order": "none"}, "notes_on_the_results": {"notes": ["Spin–orbit coupling doesn't change the gap in r²SCAN on this structure, and so is taken not to change HSE06's."], "on_the_method": {"known_error": "In our tests on 19 halides to which it gave over 6 eV, HSE06 was 2 eV narrower than the measured gap on average."}}, "run_times": {"this_property": ["HSE06 single point with band energies (36 atoms, 12 k-points, bands at 7 k-points): 26 s on 16 vCPUs (AMD EPYC).", "r²SCAN+SOC single point with band energies (36 atoms, 20 k-points, with a search for the band edges over many further k-points): 26 s on 16 vCPUs (AMD EPYC).", "Together these used 14 vCPU-minutes.", "Of these, the runs added for a study of the band edges with spin–orbit coupling (methods run: r²SCAN+SOC) used 6.9 vCPU-minutes.", "A calculation may also rest on runs that weren't added for it."]}}